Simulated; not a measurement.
{"formula": "Hf2TiInN", "space_group": "P4/mmm", "property": "magnetic ground state among collinear orders", "method": {"name": "r²SCAN", "program": "dft", "known_error": "On metals with no moment on V to Ni or in an f shell in our tests, it told rightly whether a magnet has a net moment or is an antiferromagnet in 4 of 7, gave moments to 7 of 18 that have no magnetic order, and made weak magnets' moments several times too large. Its competing phases and elements may have used any of our builds. Put on one zero, their energies agreed within 0.13 meV per atom in nine of ten, but about one magnetic run in fifty ended in another state."}, "notes": ["The moments are spins alone, and a site's is that within a sphere whose radius is about 0.4 of its atom's shortest bond.", "The values with spin–orbit coupling rest on a further run, with no atom moved and the spins started along c. All the others leave it out.", "r²SCAN can give a metal moments that are too large, or that the real one lacks, and can choose the wrong order."], "caution": "Some of these results are doubtful; see the notes after them.", "structure": {"cell": {"a": 4.513, "c": 4.092}, "sites": [["Hf", "2e", 0, 0.5, 0.5], ["Ti", "1a", 0, 0, 0], ["In", "1c", 0.5, 0.5, 0], ["N", "1b", 0, 0, 0.5]], "relaxed_in": "r²SCAN", "starting_structure": "a calculated one from the Alexandria database"}, "values": {"magnetic_order": "antiferromagnetic", "kind_of_order_is_decided_in_this_method": true, "net_moment_μB_per_formula_unit": 0.0, "site_moments_μB": {"Ti": [0.51, -0.51]}, "with_spin_orbit": {"sizes_of_spin_moments_μB": {"Ti": 0.51}}, "without_it_on_the_same_k_points": {"sizes_of_spin_moments_μB": {"Ti": 0.51}}, "list_of_orders": [{"order": "the ground state's order (spins opposed in all of the Ti–Ti pairs at 4.08 Å and none at 4.52 Å)", "energy_meV_per_magnetic_atom": -56}, {"order": "spins opposed in all of the Ti–Ti pairs at 4.08 Å and half at 4.52 Å (0.4 μB on Ti)", "energy_meV_per_magnetic_atom": -29}, {"order": "spins opposed in all of the Ti–Ti pairs at 4.08 Å and all at 4.52 Å (0.3 μB on Ti)", "energy_meV_per_magnetic_atom": -4.4}, {"order": "parallel spins (0.3 μB on Ti)", "energy_meV_per_magnetic_atom": 0}]}, "ground_state": {"method": "r²SCAN", "program": "dft", "energy_above_hull_meV_per_atom": 75}, "notes_on_the_results": {"notes": ["By their coarse meshes of k-points, the list's energies can be several meV off.", "Spins are opposed in all of the Ti–Ti pairs at 4.09 Å and in none at 4.51 Å. The spins form alternating (001) layers, 4.1 Å apart. The pairs that N bridges at over 140° are Ti–N–Ti at 4.09 Å (180°), all opposed.", "This is the lowest state found from seven collinear starts. The list's distances and energies, per Ti, are from rougher runs with fewer k-points, on the structure relaxed from parallel spins. With the two compared states relaxed and with the full k-points, this state lies 61 meV per Ti below parallel spins. The list leaves out further states, from +8.3 up."]}}